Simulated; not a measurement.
{"series": "HfO2 with n Al on cation sites, n Gd on cation sites and n anion vacancies, in a cell of 32 formula units, stress-free", "what_changes": "the number n", "about": "These values are gathered from the members' own records, and the series may have further members that aren't given here. A pair of members is compared in the methods that have both. The methods disagree on it if two put it in opposite orders, each by more than any stated margin, and it's otherwise too close to tell if one is within that margin. Signs are counted likewise. A percentage is null where the mean size is within the margin. Agreement between methods doesn't show that they're right.", "quantities": [{"quantity": "the monoclinic (P2₁/c) phase's energy over the polar phase's, in meV per formula unit", "methods_and_checks": ["DFT, from structures that the learned potential PET-MAD proposed. Each semilocal functional has its own relaxations, and any other method is a single point on those of r²SCAN+rVV10. The nearest checks against measurements follow, for r²SCAN+rVV10. The tetragonal phase's energy over the monoclinic's at 0 K, against the heats of that change in hot HfO2 and ZrO2: 28% too high on 2 values (mark 30%); the change is 98% off. This missed our marks. Whether the dopants with which one lab found a high remanent polarisation (Y, La, Sr, Ba, Nd, Sm and Er) favour polar over monoclinic HfO2, at 6.25%, more than those with a low one (Al, Ga, In, Mg, Co and Ni): 42 of 42 pairs go the right way. This met our marks. The order within either group wasn't tested. Which way HfO2's phases move with more Y, Sr, Ba, Mg or Ce, against experiment: 5 of 6 go the right way. This met our marks. The wrong one is Mg's."], "members": [{"member": "n = 0 (Hf32O64)", "r²SCAN+rVV10": -44.2, "r²SCAN": -61.7, "PBEsol": -60.8, "LDA": -49.6, "HSE06": -69.3, "RPA@r²SCAN": -45.1}, {"member": "n = 1 (Hf30AlGdO63)", "r²SCAN+rVV10": -43.1, "r²SCAN": -56.1, "PBEsol": -57.4, "LDA": -48.7, "HSE06": -62.2}, {"member": "n = 2 (Hf28Al2Gd2O62)", "note": "The polar phase isn't kept in LDA. Its own record lists a doubt. The cell that is listed as the polar phase is strongly distorted, and lies 43% of the way to the tetragonal phase.", "r²SCAN": -44.4, "PBEsol": -41.0, "HSE06": -52.2}]}, {"quantity": "the tetragonal (P4₂/nmc) phase's energy over the polar phase's, in meV per formula unit", "methods_and_checks": ["DFT, from structures that the learned potential PET-MAD proposed. Each semilocal functional has its own relaxations, and any other method is a single point on those of r²SCAN+rVV10. The nearest checks against measurements follow, for r²SCAN+rVV10. The tetragonal phase's energy over the monoclinic's at 0 K, against the heats of that change in hot HfO2 and ZrO2: 28% too high on 2 values (mark 30%); the change is 98% off. This missed our marks. Whether the dopants with which one lab found a high remanent polarisation (Y, La, Sr, Ba, Nd, Sm and Er) favour polar over monoclinic HfO2, at 6.25%, more than those with a low one (Al, Ga, In, Mg, Co and Ni): 42 of 42 pairs go the right way. This met our marks. The order within either group wasn't tested. Which way HfO2's phases move with more Y, Sr, Ba, Mg or Ce, against experiment: 5 of 6 go the right way. This met our marks. The wrong one is Mg's."], "members": [{"member": "n = 0 (Hf32O64)", "r²SCAN+rVV10": 81.3, "r²SCAN": 82.7, "PBEsol": 75.3, "LDA": 68.3, "HSE06": 77.2, "RPA@r²SCAN": 74.4}, {"member": "n = 1 (Hf30AlGdO63)", "note": "Its own record lists a doubt. The cell that is listed as tetragonal is so only on average. It has distorted with the cell's own period, and only 50% of the Hf and Zr that could have eight bonds keep them. An undistorted tetragonal phase would lie higher.", "r²SCAN+rVV10": 19.1, "r²SCAN": 18.8, "PBEsol": 18.9, "LDA": 14.1, "HSE06": 16.2}, {"member": "n = 2 (Hf28Al2Gd2O62)", "note": "The polar phase isn't kept in LDA. Its own record lists a doubt. The cell that is listed as the polar phase is strongly distorted, and lies 43% of the way to the tetragonal phase. The cell that is listed as tetragonal is so only on average. It has distorted with the cell's own period, and only 33% of the Hf and Zr that could have eight bonds keep them. An undistorted tetragonal phase would lie higher.", "r²SCAN": -42.5, "PBEsol": -40.9, "HSE06": -45.9}]}, {"quantity": "the polar phase's gap, in eV", "methods_and_checks": ["DFT, from structures that the learned potential PET-MAD proposed. Each semilocal functional has its own relaxations, and any other method is a single point on those of r²SCAN+rVV10. The gap counts a defect's level. The nearest checks against measurements follow. The HSE06 gap, against a film of Hf0.5Zr0.5O2: 6% too high on 1 value (mark 10%). This met our marks."], "members": [{"member": "n = 0 (Hf32O64)", "r²SCAN+rVV10": 4.98, "r²SCAN": 4.98, "PBEsol": 4.38, "LDA": 4.37, "HSE06": 6.14, "G₀W₀@r²SCAN": 6.47}, {"member": "n = 1 (Hf30AlGdO63)", "r²SCAN+rVV10": 4.22, "r²SCAN": 4.32, "PBEsol": 3.78, "LDA": 3.72, "HSE06": 5.4}, {"member": "n = 2 (Hf28Al2Gd2O62)", "note": "The polar phase isn't kept in LDA. Its own record lists a doubt. The cell that is listed as the polar phase is strongly distorted, and lies 43% of the way to the tetragonal phase.", "r²SCAN+rVV10": 4.65, "r²SCAN": 4.69, "PBEsol": 4.12, "HSE06": 5.79}], "agreement": {"margin": 0.03, "all methods": {"on_each_member's_sign": {"agree": 3, "disagree": 0}, "on_each_pair's_order": {"agree": 3, "disagree": 0}}, "r²SCAN against r²SCAN+rVV10": {"on_each_member's_sign": {"agree": 3, "disagree": 0}, "on_each_pair's_order": {"agree": 3, "disagree": 0}, "mean_difference": 0.0467, "mean_absolute_difference_as_percent_of_the_mean_size": 1.0, "mean_absolute_difference_in_changes_between_members_as_percent_of_their_mean_size": 13.2}, "PBEsol against r²SCAN+rVV10": {"on_each_member's_sign": {"agree": 3, "disagree": 0}, "on_each_pair's_order": {"agree": 3, "disagree": 0}, "mean_difference": -0.523, "mean_absolute_difference_as_percent_of_the_mean_size": 11.3, "mean_absolute_difference_in_changes_between_members_as_percent_of_their_mean_size": 21.1}, "HSE06 against r²SCAN+rVV10": {"on_each_member's_sign": {"agree": 3, "disagree": 0}, "on_each_pair's_order": {"agree": 3, "disagree": 0}, "mean_difference": 1.16, "mean_absolute_difference_as_percent_of_the_mean_size": 25.1, "mean_absolute_difference_in_changes_between_members_as_percent_of_their_mean_size": 5.3}, "LDA against r²SCAN+rVV10": {"on_each_member's_sign": {"agree": 2, "disagree": 0}, "on_each_pair's_order": {"agree": 1, "disagree": 0}, "mean_difference": -0.555, "mean_absolute_difference_as_percent_of_the_mean_size": 12.1, "mean_absolute_difference_in_changes_between_members_as_percent_of_their_mean_size": 14.5}}}, {"quantity": "the barrier to uniform reversal by the tetragonal structure, in meV per formula unit", "methods_and_checks": ["DFT, from structures that the learned potential PET-MAD proposed. Each semilocal functional has its own relaxations, and any other method is a single point on those of r²SCAN+rVV10. A barrier is its top over the starting state, so it leaves out the larger climb from any lower structure on the way. Barriers have no measured values. The nearest checks against measurements follow, for r²SCAN+rVV10. The steepest slope of a uniform reversal's energy against its polarisation, on the route where it's least, against the coercive fields along c of (111) HfO2 films with Ce, Y or Zr: 7.7 times as large on 5 values (mark 50%). This missed our marks. Films switch by nuclei and moving walls."], "members": [{"member": "n = 0 (Hf32O64)", "r²SCAN+rVV10": 85.6, "r²SCAN": 84.6, "PBEsol": 79.8, "LDA": 78.9, "HSE06": 80.2, "RPA@r²SCAN": 83.9}, {"member": "n = 1 (Hf30AlGdO63)", "r²SCAN+rVV10": 56.9, "r²SCAN": 53.0, "PBEsol": 54.2, "LDA": 56.6, "HSE06": 50.1}, {"member": "n = 2 (Hf28Al2Gd2O62)", "note": "No value, as the reversed state relaxed to a structure nearer to the tetragonal phase."}], "agreement": {"margin": 2.0, "all methods": {"on_each_member's_sign": {"agree": 2, "disagree": 0}, "on_each_pair's_order": {"agree": 1, "disagree": 0}}, "r²SCAN against r²SCAN+rVV10": {"on_each_member's_sign": {"agree": 2, "disagree": 0}, "on_each_pair's_order": {"agree": 1, "disagree": 0}, "mean_difference": -2.45, "mean_absolute_difference_as_percent_of_the_mean_size": 3.4, "mean_absolute_difference_in_changes_between_members_as_percent_of_their_mean_size": 10.1}, "PBEsol against r²SCAN+rVV10": {"on_each_member's_sign": {"agree": 2, "disagree": 0}, "on_each_pair's_order": {"agree": 1, "disagree": 0}, "mean_difference": -4.25, "mean_absolute_difference_as_percent_of_the_mean_size": 6.0, "mean_absolute_difference_in_changes_between_members_as_percent_of_their_mean_size": 10.8}, "LDA against r²SCAN+rVV10": {"on_each_member's_sign": {"agree": 2, "disagree": 0}, "on_each_pair's_order": {"agree": 1, "disagree": 0}, "mean_difference": -3.5, "mean_absolute_difference_as_percent_of_the_mean_size": 4.9, "mean_absolute_difference_in_changes_between_members_as_percent_of_their_mean_size": 22.3}, "HSE06 against r²SCAN+rVV10": {"on_each_member's_sign": {"agree": 2, "disagree": 0}, "on_each_pair's_order": {"agree": 1, "disagree": 0}, "mean_difference": -6.1, "mean_absolute_difference_as_percent_of_the_mean_size": 8.6, "mean_absolute_difference_in_changes_between_members_as_percent_of_their_mean_size": 4.9}}}, {"quantity": "the barrier to uniform reversal across the cation planes, in meV per formula unit", "methods_and_checks": ["DFT, from structures that the learned potential PET-MAD proposed. Each semilocal functional has its own relaxations, and any other method is a single point on those of r²SCAN+rVV10. A barrier is its top over the starting state, so it leaves out the larger climb from any lower structure on the way. Barriers have no measured values. The nearest checks against measurements follow, for r²SCAN+rVV10. The steepest slope of a uniform reversal's energy against its polarisation, on the route where it's least, against the coercive fields along c of (111) HfO2 films with Ce, Y or Zr: 7.7 times as large on 5 values (mark 50%). This missed our marks. Films switch by nuclei and moving walls."], "members": [{"member": "n = 0 (Hf32O64)", "r²SCAN+rVV10": 167.7, "r²SCAN": 182.0, "PBEsol": 170.5, "LDA": 166.2, "HSE06": 200.1, "RPA@r²SCAN": 180.2}, {"member": "n = 1 (Hf30AlGdO63)", "r²SCAN+rVV10": 145.9, "r²SCAN": 159.3, "PBEsol": 146.3, "LDA": 141.5, "HSE06": 174.9}, {"member": "n = 2 (Hf28Al2Gd2O62)", "note": "The polar phase isn't kept in LDA. Its own record lists a doubt. The cell that is listed as the polar phase is strongly distorted, and lies 43% of the way to the tetragonal phase.", "r²SCAN": 175.5, "PBEsol": 158.2, "HSE06": 189.0}]}, {"quantity": "the barrier on the lowest free path found, in meV per formula unit", "methods_and_checks": ["DFT, from structures that the learned potential PET-MAD proposed. Each semilocal functional has its own relaxations, and any other method is a single point on those of r²SCAN+rVV10. A barrier is its top over the starting state, so it leaves out the larger climb from any lower structure on the way. On a free path the rows of atoms needn't reverse in step, so its barrier depends on the cell's size. The main method is r²SCAN+rVV10. The other methods have only the saddle that is highest in the main one. Barriers have no measured values. The nearest checks against measurements follow, for r²SCAN+rVV10. The steepest slope of a uniform reversal's energy against its polarisation, on the route where it's least, against the coercive fields along c of (111) HfO2 films with Ce, Y or Zr: 7.7 times as large on 5 values (mark 50%). This missed our marks. Films switch by nuclei and moving walls."], "members": [{"member": "n = 0 (Hf32O64)", "r²SCAN+rVV10": 60.9, "r²SCAN": 65.4, "PBEsol": 60.0, "LDA": 59.7}, {"member": "n = 1 (Hf30AlGdO63)", "note": "Its own record lists a doubt. In LDA no saddle was found near the free path's top, so it has no value there.", "r²SCAN+rVV10": 44.0, "r²SCAN": 42.4, "PBEsol": 41.6, "HSE06": 38.4}, {"member": "n = 2 (Hf28Al2Gd2O62)", "note": "The polar phase isn't kept in LDA. Not every route had a reversed state to search towards. Its own record lists a doubt. The cell that is listed as the polar phase is strongly distorted, and lies 43% of the way to the tetragonal phase. r²SCAN+rVV10 found no saddle near the free path's top, which was only relaxed across PET-MAD's path, and wasn't relaxed in other functionals.", "HSE06": 27.1}]}, {"quantity": "the polarisation that reverses by the tetragonal structure, in μC/cm²", "methods_and_checks": ["DFT, from structures that the learned potential PET-MAD proposed. Each semilocal functional has its own relaxations, and any other method is a single point on those of r²SCAN+rVV10. The nearest checks against measurements follow, for r²SCAN+rVV10. The polarisation by the tetragonal route, against spontaneous ones inferred from Y-doped HfO2 films: 12% off on 3 values (mark 20%). This met our marks. That polarisation, against √3 times the remanent one of (111) HfO2 films with Ce, Y or Zr: 2.1 times as large on 5 values (mark 20%); the changes are 46% off; 2 of 2 go the right way. This missed our marks. A remanent value counts only the part of a film that is polar and switches."], "members": [{"member": "n = 0 (Hf32O64)", "r²SCAN+rVV10": 53.9, "r²SCAN": 52.2, "PBEsol": 54.4, "LDA": 56.9}, {"member": "n = 1 (Hf30AlGdO63)", "r²SCAN+rVV10": 47.9, "r²SCAN": 45.8, "PBEsol": 48.3, "LDA": 50.8}, {"member": "n = 2 (Hf28Al2Gd2O62)", "note": "No value, as the reversed state relaxed to a structure nearer to the tetragonal phase."}], "agreement": {"margin": 0.3, "all methods": {"on_each_member's_sign": {"agree": 2, "disagree": 0}, "on_each_pair's_order": {"agree": 1, "disagree": 0}}, "r²SCAN against r²SCAN+rVV10": {"on_each_member's_sign": {"agree": 2, "disagree": 0}, "on_each_pair's_order": {"agree": 1, "disagree": 0}, "mean_difference": -1.9, "mean_absolute_difference_as_percent_of_the_mean_size": 3.7, "mean_absolute_difference_in_changes_between_members_as_percent_of_their_mean_size": 6.7}, "PBEsol against r²SCAN+rVV10": {"on_each_member's_sign": {"agree": 2, "disagree": 0}, "on_each_pair's_order": {"agree": 1, "disagree": 0}, "mean_difference": 0.45, "mean_absolute_difference_as_percent_of_the_mean_size": 0.9, "mean_absolute_difference_in_changes_between_members_as_percent_of_their_mean_size": 1.7}, "LDA against r²SCAN+rVV10": {"on_each_member's_sign": {"agree": 2, "disagree": 0}, "on_each_pair's_order": {"agree": 1, "disagree": 0}, "mean_difference": 2.95, "mean_absolute_difference_as_percent_of_the_mean_size": 5.8, "mean_absolute_difference_in_changes_between_members_as_percent_of_their_mean_size": 1.7}}}, {"quantity": "the polarisation that reverses across the cation planes, in μC/cm²", "methods_and_checks": ["DFT, from structures that the learned potential PET-MAD proposed. Each semilocal functional has its own relaxations, and any other method is a single point on those of r²SCAN+rVV10. The nearest checks against measurements follow, for r²SCAN+rVV10. The polarisation by the tetragonal route, against spontaneous ones inferred from Y-doped HfO2 films: 12% off on 3 values (mark 20%). This met our marks. That polarisation, against √3 times the remanent one of (111) HfO2 films with Ce, Y or Zr: 2.1 times as large on 5 values (mark 20%); the changes are 46% off; 2 of 2 go the right way. This missed our marks. A remanent value counts only the part of a film that is polar and switches."], "members": [{"member": "n = 0 (Hf32O64)", "r²SCAN+rVV10": 68.2, "r²SCAN": 69.3, "PBEsol": 67.7, "LDA": 67.4}, {"member": "n = 1 (Hf30AlGdO63)", "r²SCAN+rVV10": 70.3, "r²SCAN": 71.8, "PBEsol": 69.9, "LDA": 69.4}, {"member": "n = 2 (Hf28Al2Gd2O62)", "note": "The polar phase isn't kept in LDA. Its own record lists a doubt. The cell that is listed as the polar phase is strongly distorted, and lies 43% of the way to the tetragonal phase.", "PBEsol": 84.2}]}]}